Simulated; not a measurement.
{"subject": "A step of wet etching: the Si–H bond of SiH–H on an edge of a ten-atom cage cut from silicon and capped with H, as on a (100) face, attacked in water by H₃O⁺ (hydrolysis), with 3 further water molecules", "context": "The cluster is a free molecule that stands for one site of silicon, with no lattice to hold it. The etchant is met in acid baths. Clusters and etchants are crossed systematically, so this needn't be a workable etch, and one step's rate isn't a film's etch rate.", "cluster_smiles": "[SiH2]1[SiH]2[SiH2][SiH]3[SiH2][SiH]1[SiH2][SiH]([SiH2]2)[SiH:1]3[H:2]", "etchant_smiles": "[OH3+:3]", "numbered_atoms": "1 is the centre, 2 leaves it, and 3 or an atom like it attacks. Protons on N, O, S and halogens are free to move, so the names are of the starting forms.", "total_charge": 1, "method": {"search": "A learned potential (OrbMol-v2), with a correction for the solvent that we fitted to DFT, searched at random for the complexes, intermediates and saddles, with protons passing directly or by way of the other molecules. It kept only paths on which the named etchant breaks the named bond, though a water may bind the centre too, and which leave the cluster's other bonds whole. So an attack by another of the molecules, on another bond or on a capping group may be faster. Most of that search ran on a quicker network that we taught to copy the potential, which then refined the lowest. All structures are closed shells, so no path by way of radicals, or of the solid's own electrons and holes, was searched.", "structures_and_vibrations": "B3LYP-D4 in PySCF, in a C-PCM continuum of water with SMD's radii (but at least 2 Å for metals), then converged the lowest candidates, followed each saddle downhill to both its ends by relaxations in short steps, and gave the vibrations, by differences of its forces. Its basis is def2-SVP on H to F, and def2-TZVP on heavier atoms without the main groups' f functions, with diffuse functions on N, chalcogens and halogens. Every structure, vibration and energy here is from DFT or beyond. ", "energies": "Final energies are single points by PySCF, in the def2-TZVPD basis with density fitting, in SMD's continuum of water at 25 °C, with SMD18's radii for Br and I and at least 2 Å for each metal. Elements past Kr have def2's scalar-relativistic core potentials, and there is no other relativity, no spin–orbit coupling and no counterpoise correction. The second continuum is C-PCM, with 1.2 times the van der Waals radii (1.32 Å for H, and at least 2.4 Å for metals) and no surface tensions. The values in a vacuum are on the same structures. There most ions with two or more negative charges don't bind their last electrons, which only the basis holds in. CCSD(T) is a composite estimate of its basis limit in a vacuum, with ωB97M-V's solvation energy added: Hartree–Fock in quadruple zeta, MP2's correlation extrapolated from triple and quadruple zeta (both by PySCF), and Psi4's DLPNO-CCSD(T) less its local MP2 in triple zeta, with its normal cut-offs, but for a tight one on pairs and looser ones on triples. The bases are jun-cc-pV(n+d)Z for H, B to F and Al to Cl, cc-pwCVnZ for the d block, and aug-cc-pwCVnZ less its highest diffuse shell for the heavier p block, with core potentials from Cu on. The d block's outer cores and the heavier p block's d shells are correlated, and other cores are frozen. On 14 small reactions of ours, the local approximation was 0.014 eV (0.6% of their mean size) from canonical CCSD(T) on average, and at most 0.04 eV (3%), and bound every complex a little too weakly.", "charges_and_bond_orders": "Charges, Wiberg's bond orders (both in intrinsic atomic orbitals) and frontier levels are ωB97M-V's in SMD. Atoms are numbered by their lines in that point's own structure, and angles are in degrees.", "free_energies": "A free energy adds to each method's energy the zero-point and thermal terms of a rigid rotor and harmonic oscillator, with Grimme's free-rotor entropy for soft modes, at 1 mol/L. Each state is the lowest arrangement that was found for it, with no symmetry number or entropy of conformers, so values are for one bond. Changes of conformer and of hydrogen bonds, the moves of protons away from an intermediate's centre or within the reactants' and products' complexes, and a metal's uptake of water are all taken to be fast.", "barriers_and_rates": "The barrier is the largest rise in free energy along the path, from the separate reactants, their complex, or any intermediate that is reached before that rise's top. B3LYP-D4, with estimated thermal terms, judges which minima off the path are so reached. But where such a minimum seemed deep enough to raise the barrier, and its way in lay within about 30 kJ/mol of that top, ωB97M-V at 25 °C settles it for all methods. Every method's barrier is along the path that is lowest by ωB97M-V, which needn't be its own lowest. Rates are Eyring's, with no tunnelling or recrossing. The continuum is that of pure water at 25 °C at every temperature, which is a rough stand-in for a hot or concentrated bath, and its own entropy is counted in the energy. Bringing molecules together costs a gas's entropy here, so a barrier from the separate reactants probably grows too fast with temperature, by roughly 15 kJ/mol in 100 K, and these rates give no reliable activation energy."}, "known_errors": "These calculations missed their check against measurements, in every method. On 31 measured rates of molecules in water, ωB97M-V's barriers are 13 kJ/mol (17%) off on average, which is over a hundredfold in rate. It orders 49 of 53 clearly different pairs of molecules' rates rightly, but its differences are about as far off as the measured ones are large. Against 19 etch rates of Si, Ge and their compounds, each taken as one site's barrier, it's 27 kJ/mol (30%) off, and orders only 16 of 21 clear pairs rightly, so it doesn't predict selectivities. Its 22 activation energies are 30 kJ/mol (51%) too low on average. No molecule tested an oxidation, fluoride's attack on Si, or any bond of Si or Ge but Si–O, and nothing tested HfO₂, ZrO₂, a low-k film or any III–V compound but AlN. For Si–Si and Si–H bonds, ωB97M-V's barriers are 4 kJ/mol (5%) off on average against five etch rates of silicon, in baths with no oxidant. H₃O⁺ has to stay beside the bond, and one of its own few waters attacks, so its barrier is probably higher than in a bath. Water's own path also runs in such a bath, so a barrier above water's doesn't mean that this etchant slows the step. In our own tests, three new searches in place of the one, with an earlier and less thorough way of following them up, moved 102 barriers by 4 kJ/mol (6%) on average, 13 of them by over 10, and by at most 26. Converging and vibrating the structures again in a triple-zeta basis on every atom moved 21 smaller cases' barriers by 1.2 kJ/mol (1.4%) on average, and by at most 4. The forces leave out the grid's response. Adding it, on a finer grid, moved 34 structures' free energies by 0.3 kJ/mol on average (0.4% of a typical barrier), and by at most 3.", "separate_reactants": {"about": "The zero of every level is the cluster alone at 1 mol/L, and the etchant together with its waters at 1 mol/L, each in the continuum.", "cluster": {"centre": "Si10", "centre's_charge": 0.24, "centre's_neighbours": [{"atoms": "Si10–H25", "group": "H, which leaves", "length_ang": 1.49, "bond_order": 0.96, "charge": -0.1}, {"atoms": "Si10–Si4", "group": "SiH(Si)(Si)", "length_ang": 2.348, "bond_order": 0.99, "charge": 0.03, "angle_from_the_leaving_atom": 110}, {"atoms": "Si10–Si8", "group": "SiH(Si)(Si)", "length_ang": 2.347, "bond_order": 0.99, "charge": 0.03, "angle_from_the_leaving_atom": 110}, {"atoms": "Si10–H26", "group": "H", "length_ang": 1.49, "bond_order": 0.96, "charge": -0.1, "angle_from_the_leaving_atom": 108}], "highest_filled_eV": -9.508, "lowest_empty_eV": 0.382}, "etchant_with_its_waters": {"molecules": "H₃O⁺ + 3 H₂O", "highest_filled_eV": -12.24, "imaginary_modes_counted_as_real_per_cm": ["30i"]}}, "mechanism": "direct: no adduct of the new group was found to lie on the path", "lowest_path_found": [{"point": "the reactants' complex", "molecules": "Si₁₀H₁₆ + H₃O⁺ + 3 H₂O", "free_energy_at_25_C_kJ_per_mol": {"ωB97M-V": 34.4, "PBE0-D3(BJ)": 30.8, "r²SCAN-D4": 35.7, "LC-ωPBE-D3(BJ)": 31.9, "ωB97M-V in C-PCM": 43.0}, "energy_without_thermal_terms_by_ωB97M-V_kJ_per_mol": -22.3, "centre": "Si10", "centre's_charge": 0.24, "centre's_neighbours": [{"atoms": "Si10–H11", "group": "H, which leaves", "length_ang": 1.489, "bond_order": 0.96, "charge": -0.1}, {"atoms": "Si10–Si4", "group": "SiH(Si)(Si)", "length_ang": 2.347, "bond_order": 0.99, "charge": 0.03, "angle_from_the_leaving_atom": 109}, {"atoms": "Si10–Si8", "group": "SiH(Si)(Si)", "length_ang": 2.347, "bond_order": 0.99, "charge": 0.04, "angle_from_the_leaving_atom": 110}, {"atoms": "Si10–H30", "group": "H", "length_ang": 1.488, "bond_order": 0.96, "charge": -0.11, "angle_from_the_leaving_atom": 108}]}, {"point": "saddle 1", "what": "Between the two ends of its descents, Si10–O12 forms, Si10–H11 breaks, H33 moves from O12 to O14 and H34 moves from O13 to H11.", "unstable_mode_per_cm": "596i", "that_mode_mostly_changes": ["O13–H34", "H11–H34"], "free_energy_at_25_C_kJ_per_mol": {"ωB97M-V": 135.0, "PBE0-D3(BJ)": 128.9, "r²SCAN-D4": 126.1, "LC-ωPBE-D3(BJ)": 131.9, "ωB97M-V in C-PCM": 140.6}, "energy_without_thermal_terms_by_ωB97M-V_kJ_per_mol": 79.0, "centre": "Si10", "centre's_charge": 0.48, "centre's_neighbours": [{"atoms": "Si10–H11", "group": "H, which leaves", "length_ang": 1.736, "bond_order": 0.38, "charge": -0.22}, {"atoms": "Si10–Si4", "group": "SiH(Si)(Si)", "length_ang": 2.348, "bond_order": 0.97, "charge": 0.05, "angle_from_the_leaving_atom": 85}, {"atoms": "Si10–Si8", "group": "SiH(Si)(Si)", "length_ang": 2.348, "bond_order": 0.97, "charge": 0.03, "angle_from_the_leaving_atom": 90}, {"atoms": "Si10–O12", "group": "OH₂", "length_ang": 2.006, "bond_order": 0.34, "charge": -0.7, "hydrogen_bonds_accepted": 0, "angle_from_the_leaving_atom": 178}, {"atoms": "Si10–H30", "group": "H", "length_ang": 1.478, "bond_order": 0.93, "charge": -0.11, "angle_from_the_leaving_atom": 89}], "other_changing_bonds": [{"atoms": "H11–H34", "length_ang": 0.971, "bond_order": 0.42}, {"atoms": "O13–H34", "length_ang": 1.288, "bond_order": 0.37}]}, {"point": "the products' complex", "molecules": "Si₁₀H₁₆O + H₃O⁺ + H₂ + 2 H₂O", "free_energy_at_25_C_kJ_per_mol": {"ωB97M-V": -8.0}, "energy_without_thermal_terms_by_ωB97M-V_kJ_per_mol": -49.2, "centre": "Si10", "centre's_charge": 0.71, "centre's_neighbours": [{"atoms": "Si10–H11", "group": "H₂, which leaves", "length_ang": 3.714, "bond_order": 0, "charge": 0.0}, {"atoms": "Si10–Si4", "group": "SiH(Si)(Si)", "length_ang": 2.343, "bond_order": 0.97, "charge": 0.01}, {"atoms": "Si10–Si8", "group": "SiH(Si)(Si)", "length_ang": 2.348, "bond_order": 0.95, "charge": -0.01}, {"atoms": "Si10–O15", "group": "OH", "length_ang": 1.691, "bond_order": 0.71, "charge": -0.84, "hydrogen_bonds_accepted": 1}, {"atoms": "Si10–H30", "group": "H", "length_ang": 1.49, "bond_order": 0.91, "charge": -0.14}], "imaginary_modes_counted_as_real_per_cm": ["31i"]}], "barrier": {"range_over_the_methods_kJ_per_mol": 14.5, "that_range_as_percent_of_ωB97M-V's_barrier": 11, "by_ωB97M-V_it_runs": "from the separate reactants to saddle 1", "its_parts_by_ωB97M-V_kJ_per_mol": {"energy_in_a_vacuum": 54.6, "the_continuum": 24.4, "zero_point_energy": -0.7, "thermal_enthalpy": -1.0, "minus_T_times_entropy": 57.7}, "the_same_rise_by_the_structures'_B3LYP-D4_kJ_per_mol": 147.9}, "rates": [{"celsius": 25, "barrier_by_ωB97M-V_kJ_per_mol": 135.0, "log10_of_the_rate_per_second_with_1_mol_per_L_of_etchant": {"ωB97M-V": -10.9, "PBE0-D3(BJ)": -9.8, "r²SCAN-D4": -9.3, "LC-ωPBE-D3(BJ)": -10.3, "ωB97M-V in C-PCM": -11.8}, "log10_of_the_dilute_rate_constant_from_the_separate_reactants_by_ωB97M-V_L_per_mol_s": -10.9}, {"celsius": 80, "barrier_by_ωB97M-V_kJ_per_mol": 145.5, "log10_of_the_rate_per_second_with_1_mol_per_L_of_etchant": {"ωB97M-V": -8.7, "PBE0-D3(BJ)": -7.8, "LC-ωPBE-D3(BJ)": -8.2, "ωB97M-V in C-PCM": -9.5}}, {"celsius": 160, "barrier_by_ωB97M-V_kJ_per_mol": 160.7, "log10_of_the_rate_per_second_with_1_mol_per_L_of_etchant": {"ωB97M-V": -6.4, "PBE0-D3(BJ)": -5.7, "r²SCAN-D4": -5.4, "LC-ωPBE-D3(BJ)": -6.1, "ωB97M-V in C-PCM": -7.1}}], "net_reaction": {"about": "That bond's reaction with the neutral reagent, between separate molecules in the continuum with no explicit water, each at 1 mol/L but for water, which is pure. Against eight measured equilibria, ωB97M-V's net reactions are 28 kJ/mol (109%) too favourable for the four in which HF replaces a borate's OH, and 6 (47%) off on average for the rest.", "smiles": "O + [SiH2]1[SiH]2[SiH2][SiH]3[SiH2][SiH]1[SiH2][SiH]([SiH2]2)[SiH2]3 >> O[SiH]1[SiH]2[SiH2][SiH]3[SiH2][SiH]([SiH2]2)[SiH2][SiH]1[SiH2]3 + [H][H]", "free_energy_at_25_C_kJ_per_mol": {"ωB97M-V": -44.1, "PBE0-D3(BJ)": -36.7, "r²SCAN-D4": -48.2, "LC-ωPBE-D3(BJ)": -39.9, "CCSD(T)": -41.1, "ωB97M-V in C-PCM": -51.5}, "energy_without_thermal_terms_by_ωB97M-V_kJ_per_mol": -32.3}, "starts_in_the_search": 10562, "series": ["Si–H on cages cut from silicon, in which what changes is the site", "SiH–H on an edge of a ten-atom cage cut from silicon and capped with H, as on a (100) face with each etchant"], "structures_ang": {"the separate cluster": ["Si 2.608 -0.470 -0.555", "Si 1.339 -1.629 1.045", "Si -0.480 -2.666 -0.016", "Si -1.821 -1.046 -1.058", "Si -0.543 0.114 -2.649", "Si 1.279 1.159 -1.601", "Si 0.479 2.664 0.014", "Si -0.793 1.516 1.619", "Si 0.545 -0.113 2.651", "Si -2.605 0.468 0.556", "H 3.126 -1.426 -1.574", "H 3.776 0.179 0.103", "H 2.189 -2.660 1.708", "H -1.287 -3.418 0.986", "H 0.016 -3.638 -1.030", "H -2.979 -1.706 -1.727", "H -0.052 -0.833 -3.688", "H -1.392 1.138 -3.322", "H 2.089 1.896 -2.615", "H -0.364 3.701 -0.643", "H 1.624 3.352 0.674", "H -1.299 2.478 2.642", "H -0.253 -0.840 3.678", "H 1.694 0.539 3.339", "H -3.433 -0.253 1.562", "H -3.466 1.494 -0.097"], "the reactants' complex": ["Si -3.655 -0.036 1.988", "Si -3.712 -1.040 -0.133", "Si -1.812 -2.392 -0.407", "Si 0.140 -1.101 -0.206", "Si 0.172 -0.137 1.934", "Si -1.703 1.249 2.205", "Si -1.669 2.914 0.549", "Si -1.762 1.933 -1.582", "Si -3.712 0.639 -1.774", "Si 0.115 0.554 -1.871", "H 0.068 -0.095 -3.211", "O 4.235 -0.337 -0.110", "O 3.322 2.032 0.335", "O 3.441 -1.179 -2.412", "O 3.506 -1.948 1.764", "H -3.685 -1.085 3.046", "H -4.854 0.829 2.169", "H -4.943 -1.872 -0.264", "H -1.808 -3.469 0.622", "H -1.848 -3.043 -1.747", "H 1.329 -1.984 -0.383", "H 0.161 -1.214 2.963", "H 1.411 0.663 2.133", "H -1.665 1.884 3.554", "H -2.826 3.834 0.734", "H -0.422 3.719 0.675", "H -1.763 3.001 -2.625", "H -3.773 0.023 -3.129", "H -4.913 1.504 -1.610", "H 1.350 1.381 -1.810", "H 3.907 -0.681 -1.015", "H 3.838 0.590 0.065", "H 4.250 -2.476 2.099", "H 2.701 2.023 1.082", "H 2.793 2.338 -0.420", "H 4.176 -1.517 -2.950", "H 2.824 -1.924 -2.330", "H 2.857 -2.599 1.449", "H 3.932 -0.982 0.622"], "saddle 1": ["Si 1.388 -2.617 -2.502", "Si 1.320 -2.798 -0.161", "Si -0.915 -3.129 0.485", "Si -2.211 -1.300 -0.205", "Si -2.111 -1.101 -2.542", "Si 0.119 -0.768 -3.205", "Si 1.049 1.169 -2.254", "Si 0.969 1.011 0.087", "Si 2.236 -0.842 0.765", "Si -1.252 0.622 0.744", "H -0.684 -0.451 1.984", "O -1.982 1.835 -0.677", "O -0.020 0.167 4.051", "O -1.040 4.251 -0.685", "O 1.925 1.924 3.813", "H 0.849 -3.861 -3.119", "H 2.799 -2.458 -2.954", "H 2.134 -3.973 0.269", "H -1.017 -3.304 1.960", "H -1.416 -4.374 -0.161", "H -3.622 -1.449 0.253", "H -2.608 -2.357 -3.171", "H -2.974 0.016 -3.013", "H 0.182 -0.666 -4.693", "H 0.339 2.386 -2.731", "H 2.470 1.274 -2.691", "H 1.483 2.262 0.716", "H 3.637 -0.695 0.280", "H 2.273 -0.934 2.249", "H -1.926 1.427 1.784", "H -2.951 1.893 -0.743", "H -0.762 0.612 4.496", "H -1.633 2.791 -0.677", "H -0.418 -0.143 2.866", "H 0.713 0.855 3.953", "H -0.546 4.448 0.127", "H -0.387 4.337 -1.400", "H 2.769 1.462 3.677", "H 1.821 2.479 3.022"], "the products' complex": ["Si 0.822 0.414 3.879", "Si 1.888 -0.134 1.859", "Si 0.702 -1.878 0.830", "Si -1.480 -1.167 0.339", "Si -2.552 -0.612 2.356", "Si -1.381 1.103 3.452", "Si -1.322 3.010 2.085", "Si -0.271 2.487 0.051", "Si 1.918 1.736 0.440", "Si -1.476 0.762 -0.991", "H -0.616 3.071 -3.769", "O -0.398 -3.888 -2.421", "O 0.590 -1.675 -3.286", "O 3.021 -1.347 -2.520", "O -0.782 0.363 -2.480", "H 0.818 -0.772 4.780", "H 1.563 1.509 4.565", "H 3.287 -0.576 2.131", "H 0.626 -3.043 1.756", "H 1.402 -2.320 -0.402", "H -2.233 -2.250 -0.359", "H -2.608 -1.820 3.225", "H -3.950 -0.175 2.084", "H -2.068 1.428 4.736", "H -0.573 4.100 2.770", "H -2.705 3.497 1.823", "H -0.251 3.684 -0.839", "H 2.733 2.824 1.048", "H 2.554 1.362 -0.856", "H -2.877 1.204 -1.238", "H 0.197 -4.331 -1.794", "H -1.220 -3.743 -1.923", "H -1.091 2.791 -4.295", "H 0.041 -0.894 -2.945", "H 1.555 -1.551 -2.966", "H 3.083 -0.672 -1.824", "H 3.579 -1.016 -3.242", "H -0.733 1.062 -3.155", "H 0.207 -2.545 -2.904"]}, "run_times": ["search by a learned potential (OrbMol-v2) plus a model of solvation (39 atoms): 927 s on 32 vCPUs (Intel Xeon).", "convergence of saddles, with the descents to their ends, by B3LYP-D4 in C-PCM water, in PySCF (39 atoms): 2,357 s on 16 vCPUs (AMD EPYC).", "relaxation of the lowest candidates by B3LYP-D4 in C-PCM water, in PySCF, 4 runs (26 to 39 atoms): 52 to 4,513 s each on 16 vCPUs (AMD EPYC, Intel Xeon).", "vibrations by B3LYP-D4 in C-PCM water, in PySCF, 8 runs (26 to 39 atoms): 543 to 2,312 s each on 32 vCPUs (AMD EPYC).", "search by a learned potential (OrbMol-v2) plus a model of solvation, 3 runs (13 to 27 atoms): 37 to 310 s each on 16 vCPUs (AMD EPYC).", "relaxation of the lowest candidates by B3LYP-D4 in C-PCM water, in PySCF, 3 runs (2 to 13 atoms): 12 to 107 s each on 4 vCPUs (AMD EPYC).", "vibrations by B3LYP-D4 in C-PCM water, in PySCF, 3 runs (2 to 13 atoms): 4 to 149 s each on 4 vCPUs (AMD EPYC, Intel Xeon).", "search by a learned potential (OrbMol-v2) plus a model of solvation, 2 runs (2 to 3 atoms): 10 to 13 s each on 4 vCPUs (AMD EPYC).", "def2-TZVPD single points in PySCF, in four functionals in SMD water, and in ωB97M-V also in C-PCM and a vacuum, 4 runs (27 to 39 atoms): 688 to 1,825 s each on 8 vCPUs (AMD EPYC, Intel Xeon).", "def2-TZVPD single points in PySCF, in four functionals in SMD water, and in ωB97M-V also in C-PCM and a vacuum, 4 runs (2 to 26 atoms): 5 to 874 s each on 4 vCPUs (AMD EPYC)."]}